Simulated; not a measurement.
{"fragment": "MoF2", "formula": "MoF2", "face": "Mo(321)", "about": "Part of a network of reactions for the thermal atomic layer deposition of Mo on itself. The slab was cut from the crystal at rev-vdW-DF2's lattice (a = 3.149 Å), and is 8.2 Å thick, with its lowest 45% of atoms held. It has narrow (110) terraces, between close-packed steps. In rev-vdW-DF2's tests of this slab with Cl, CO and an adatom, a finer k-mesh than the energies' moved an energy of adsorption by up to 0.02 eV (0.9%), a wider cell (where the site was the same) by 0.010 eV (0.5%), and more held layers by 0.007 eV (0.4%), where the percentages are of those energies' mean size.", "method": "Plane-wave PAW DFT. rev-vdW-DF2 made the structures and vibrations, from starts that learned potentials proposed, and r²SCAN+rVV10, optB88-vdW and RPBE are single points on those structures. optB88-vdW is close kin to rev-vdW-DF2, so their agreement shows little, and RPBE has no dispersion, so it binds large fragments too weakly. A star marks what is adsorbed. Each fragment is alone in its cell on a clean face, where a film that grows is crowded and rough. Energies are electronic, with no zero-point energy unless they say so. The slab is Mo66, with its lowest 30 atoms held, in a cell of 1.11 nm² by 25 Å, with a dipole correction. Its k-mesh is 2×2 shifted for structures and 3×3 for energies, which are extrapolated from a Gaussian smearing of 0.2 eV. Each energy had a search for lower electronic states. rev-vdW-DF2's also tested for a magnet, and the other methods have spin only where it found one. Free molecules and solids were relaxed in rev-vdW-DF2 too, in cells and meshes of their own, and each method has one cutoff for them and the slab. Atoms count as bonded within 1.22 times the sum of their covalent radii plus 0.1 Å, and hollows of different stacking aren't told apart. Wavenumbers are with the slab held still, so by the reduced mass the stretch of a bond to one of its atoms is too low, by up to about half where that atom is much the lighter.", "search": "The learned potential PET-MAD relaxed 112 starts, which were made by docking it at random sites. It then tried 64 changes to the lowest. Another learned potential relaxed 144 more starts. DFT relaxed 5 of the proposed structures.", "known_errors": ["Against 9 binding energies of H, O and small molecules on Ru, Rh and Ir, derived from measurements, the mean absolute error was 0.33 eV (29% of the mean size) in rev-vdW-DF2, 0.49 (43%) in r²SCAN+rVV10, 0.33 (29%) in optB88-vdW and 0.29 (25%) in RPBE. In rev-vdW-DF2, all of them were too strong. RPBE's error is mostly that of NH₃ and two alkanes, which it binds too weakly or not at all. In rev-vdW-DF2, 7 differences between them of over 0.2 eV (0.61 on average) were 25% off, and 100% had the right sign. So rev-vdW-DF2 missed our pass mark (0.2 eV and 25%, with differences under 50% off and 85% right in sign). Trends between faces are barely tested. No measured case had a halogen, a precursor or a large ligand, or was on Mo or a compound.", "In all 26 whole reactions that were checked against tabulated enthalpies (of metal halides, carbonyls and RuO₄), all four methods put the way from the gaseous precursor to the film too far uphill, by a mean 1.6 to 1.9 eV a molecule (47% to 57% of the mean size). Their spread doesn't show this error, and how it's shared among the steps is unknown.", "A random 75 early fragments were searched again, about three times as hard and from another seed. In rev-vdW-DF2 that found a state over 0.1 eV lower (3% of a mean formation energy) in 6 of them, by at most 0.8 eV. The larger ones among them had had about 50 to 65 starts on PET-MAD, where later ones have 112."], "first_starts_that_became_something_else_on_PET-MAD": {"MoF* + F*": 14, "Mo* + 2 F*": 3}, "formation_energy_eV": {"reaction": "Mo(solid) + 2 HF(g) → MoF2* + H2(g)", "rev-vdW-DF2": -2.44, "r²SCAN+rVV10": -2.72, "optB88-vdW": -2.64, "RPBE": -1.88, "range": "0.84 eV, 35% of their mean size (0.28 eV without RPBE)", "signs": "agree"}, "in_rev-vdW-DF2": {"bonded": "Mo to 6 Mo; F to 1 Mo (×2)", "bonds_to_the_slab_Å": {"Mo1–Mo(s)": [2.49, 2.56, 2.75, 2.97, 3.07, 3.12], "F2–Mo(s)": [2.23], "F3–Mo(s)": [2.15]}, "own_bonds_Å": {"Mo1–F2": 2.01, "Mo1–F3": 2.07}, "bader_charge_e": -0.78, "bader_charges_e": {"Mo1": 0.63, "F2": -0.7, "F3": -0.71}, "work_function_eV": {"clean": 4.45, "with_it": 4.57}, "d_band_centre_of_the_bonded_atoms_when_clean_eV": -0.2, "largest_move_of_a_slab_atom_Å": 0.14, "wavenumbers_cm-1": "80 111 122 162 178 220 251 403 467", "poses_and_their_eV_above_it_on_the_structures_mesh": [["Mo to 6 Mo; F to 1 Mo (×2)", 0.0], ["Mo to 6 Mo; F to 2 Mo; F to 1 Mo", 0.02], ["Mo to 6 Mo; F to 1 Mo (×2)", 0.02], ["Mo to 6 Mo; F to 2 Mo; F to 1 Mo", 0.25]], "structure_Å": "Mo1 0.00 0.00 0.80; F2 -0.49 1.85 1.41; F3 0.05 -1.76 1.89; Mo(s) -0.94 0.13 -1.49; Mo(s) 1.09 -1.77 -1.46; Mo(s) 0.01 2.61 -0.62; Mo(s) 2.00 0.64 -0.67; Mo(s) -2.94 -0.64 -0.01; Mo(s) -0.85 -2.52 0.09"}, "doubts": ["Some of these results are doubtful; see the notes after them."], "notes_on_the_results": {"doubts": ["In DFT 1 of its 5 starts didn't stay whole, and the lowest of those became MoF* + F*, so this minimum may be a high and short-lived one, whose energy is no guide to how strongly the face binds it."]}, "run_times": ["a search for a fragment's poses with the learned potential PET-MAD (69 atoms): 265 s on 16 vCPUs (AMD EPYC).", "relaxations with a learned potential, and not DFT (69 atoms): 23 s on one shared H100.", "rev-vdW-DF2 relaxation of a slab, 6 runs (66 to 69 atoms): 29 to 166 s each on 16 vCPUs (AMD EPYC, Intel Xeon).", "rev-vdW-DF2 single point on a slab, with a search for lower electronic states, 4 runs (66 to 69 atoms): 16 to 300 s each on 16 vCPUs (AMD EPYC).", "r²SCAN+rVV10 single point on a slab, with a search for lower electronic states, 2 runs (66 to 69 atoms): 117 to 160 s each on 16 vCPUs (AMD EPYC).", "optB88-vdW single point on a slab, with a search for lower electronic states, 2 runs (66 to 69 atoms): 36 to 55 s each on 16 vCPUs (AMD EPYC).", "RPBE single point on a slab, with a search for lower electronic states, 2 runs (66 to 69 atoms): 34 to 46 s each on 16 vCPUs (AMD EPYC).", "rev-vdW-DF2 force constants of an adsorbate by finite differences in the DFT code (69 atoms): 224 s on 16 vCPUs (AMD EPYC)."]}